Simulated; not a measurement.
{"formula": "NiCl2F2", "space_group": "P4/mbm", "property": "band gap", "method": {"name": "HSE06, without phonons or spin–orbit coupling", "program": "dft", "known_error": "In our tests on 44 magnetic insulators of 3d metals, HSE06 missed the measured gap, mostly an edge of absorption, by 0.7 eV on average, and was usually too wide."}, "notes": ["HSE06's band edges were sought on its k-mesh, at points where the ground state's bands lie at or near their edges, and where its own levels pointed to a narrower gap. So a place that symmetry doesn't fix is usually taken from those bands, and is only rough.", "Excitations within a partly filled d shell can absorb light far below this gap.", "Coordinates of k are in the reciprocal axes of the conventional cell.", "The remaining notes are on the crystal's structure and ground state.", "r²SCAN+U+rVV10 can choose the wrong magnetic order, or give one to a crystal that really has none."], "structure": {"cell": {"a": 5.411, "c": 5.752}, "sites": [["Ni", "2a", 0, 0, 0], ["Cl", "4h", 0.1301, 0.6301, 0.5], ["F", "4g", 0.2957, 0.7957, 0]], "relaxed_in": "r²SCAN+U+rVV10 (U = 2.4 eV on Ni)", "starting_structure": "a calculated one from the Alexandria database"}, "values": {"band_gap_eV": 2.98, "gap_type": "indirect", "valence_top_at": "Γ", "conduction_bottom_at": "X", "least_direct_gap_eV": 3.66, "least_direct_gap_at": "near k = (0.18, 0.17, 0.02)", "sizes_of_the_largest_moments_within_atomic_spheres_μB": {"Ni": 1.72}}, "ground_state": {"method": "r²SCAN+U+rVV10", "program": "dft", "energy_above_hull_meV_per_atom": 292, "band_gap_eV": 1.81, "magnetic_order": "antiferromagnetic"}, "notes_on_the_results": {"notes": ["The remaining notes are on the crystal's structure and ground state.", "Another structure of this formula, one from Alexandria in space group C2/m, lies 140 meV per atom below the crystal."]}, "run_times": {"this_property": ["HSE06 single point with band energies (10 atoms, 54 k-points, bands at 4 k-points, spin-polarised): 45 s on 16 vCPUs (Intel Xeon)."]}}